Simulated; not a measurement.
{"material": "amorphous SiO₂/largely crystalline HfO₂ with an oxide layer of 50% Al and 50% Ra", "family": "dipole layers between amorphous silica and largely crystalline hafnia", "design": {"dopant": "Ra", "codopant": "Al", "share": 50}, "added_cations_1e14_per_cm2": {"Al": 3.63, "Ra": 3.63}, "method": "Learned potentials made this structure. NEP89 quenched the two films, and PET-MAD relaxed them, and then, with every mass set to 25 u, melted the middle of the stack at 5000 K, held it at 3200 K for 4.5 ps, cooled it to 1400 K in 9 ps and then to 100 K, and relaxed it. r²SCAN at 500 eV (PAW, Γ point, dipole correction) then relaxed it for up to 12 steps, towards 0.12 eV/Å. Atoms tagged 0 stayed where the potentials put them, and those tagged 2 moved as one body. The undoped stacks' and crystalline oxides' values were calculated beforehand in the DFT code, with the same PAW files. A threshold shift is the vacuum step of a blank, which is the same stack with a layer of HfO₂, less this stack's.", "check_against_measurements": "This method missed its check: for six elements, differences between mean shifts were 0.32 V off, where 0.25 was allowed and predicting no change gives 0.44. That supports a large change's direction, and not its size. The other quantities are unchecked. Measured with Al alone, in other stacks: +40 mV for each 10¹⁴/cm² (Suarez-Segovia et al., IEEE Electron Device Letters), and +0.12 V for 0.56 nm of its oxide (Zheng et al., IEEE Transactions on Electron Devices, 2022). No measured shift was compared for Ra.", "limits": "There is no silicon channel, gate metal or fixed charge, and the layer was put at the interface by hand. The potentials have no explicit long-range electrostatics. PET-MAD's energies favour large dipoles more than r²SCAN's do, so it probably exaggerates differences between layers. The slab's free faces can set its gap. The melt's height is fixed by an assumed volume for each oxide, which the added thickness mostly repeats.", "note": "This is one small glass. Its step scatters from glass to glass by 0.6 to 1.2 V, depending on the layer, so only the mean of many is a prediction. A state's shares are as the DFT code divides it among the atoms, and another division would give other shares.", "zero_of_the_shifts": "The blank only adds HfO₂ to HfO₂, which should shift nothing, yet its vacuum step lies 0.26 ± 0.05 V from that of the stack with no layer, for an unknown cause. So the zero of these shifts is unsure by about that much, and those from the blank were mostly more negative than the measured ones.", "threshold_shift_of_all_cells_V": {"mean": -0.494, "standard_error": 0.077, "cells": 127, "mean_from_the_stack_with_no_layer": -0.227}, "r2SCAN": {"vacuum_step_hafnia_less_silica_eV": -0.305, "slab_gap_eV": 4.065, "highest_filled_state_shares": {"O": 0.9, "Si": 0.0, "Hf": 0.03, "Al": 0.0, "Ra": 0.06}, "lowest_empty_state_shares": {"O": 0.65, "Si": 0.17, "Hf": 0.04, "Al": 0.04, "Ra": 0.09}, "threshold_shift_V": -1.22, "largest_force_left_eV_per_angstrom": 0.079, "dopants": {"Al": {"effective_coordination_number": 3.73, "oxygen_bond_angstrom": 1.768, "share_of_its_oxygens_on_Si": 0.46, "share_of_its_oxygens_on_Hf": 0.38}, "Ra": {"effective_coordination_number": 5.37, "oxygen_bond_angstrom": 2.752, "share_of_its_oxygens_on_Si": 0.28, "share_of_its_oxygens_on_Hf": 0.61}}, "Si_O_Si_bridges": 44, "oxygens_on_one_Si": 8, "O_O_bonds": 0}, "structure_from_the_learned_potentials": {"cell_angstrom": [10.5, 10.5, 29.0], "elements": "O Si Si O O O Si O O O O Si O Si Si O Si Si O O O Si Si O O O O O O O O O Si O O O Si Si O O O Si O O O O Si O Si O Si O O O O Si O O Si Si O O Si Si O O Si O Si O O O Hf O O Hf O O Hf O O O Hf Hf Hf O O Hf O O Hf O O Hf O O O Hf O O O O O O Hf Hf O O O O O O O O O O O Hf Hf O O O O O O Hf Hf O O Hf O O Hf Hf Hf O O O O Hf O Hf Hf Hf Al Ra O O O O Ra Al Al Ra O Al O O O O Ra O", "tags": "110111100111101011111011101101111001010000000011000001100111110010010000122122112221122122111222111111122111211212221221112122122211222221111221111111111111111111", "positions_angstrom": [[1.186, 2.306, 9.515], [2.569, 8.617, 9.035], [0.545, 3.571, 8.705], [10.114, 2.163, 11.869], [10.186, 4.366, 9.828], [7.402, 1.95, 12.183], [5.116, 4.564, 13.308], [4.433, 6.752, 5.118], [5.133, 9.379, 5.614], [9.315, 9.022, 10.451], [4.838, 5.438, 9.349], [8.737, 4.987, 10.291], [8.85, 10.388, 12.585], [8.955, 9.348, 6.755], [4.657, 9.64, 13.337], [5.259, 4.156, 5.174], [2.019, 4.384, 12.913], [9.519, 8.97, 12.068], [5.328, 4.058, 14.83], [5.464, 1.078, 10.411], [8.808, 5.06, 11.886], [8.358, 6.497, 8.008], [1.905, 9.728, 11.731], [5.257, 3.267, 12.249], [1.94, 3.554, 11.521], [4.256, 7.725, 7.555], [8.781, 6.465, 9.566], [0.957, 5.63, 12.965], [6.817, 6.023, 7.932], [6.153, 5.802, 13.129], [0.597, 9.094, 12.515], [6.972, 2.251, 16.371], [5.447, 10.316, 9.32], [9.848, 2.943, 7.731], [9.446, 10.3, 7.969], [3.299, 9.319, 12.446], [4.066, 5.213, 5.552], [1.128, 2.221, 11.15], [5.896, 3.523, 7.584], [5.955, 1.586, 5.659], [10.474, 4.151, 5.441], [6.244, 3.152, 6.038], [1.408, 8.662, 7.792], [2.59, 8.597, 5.551], [10.284, 9.016, 5.829], [8.441, 7.936, 7.328], [5.776, 1.766, 11.889], [8.67, 1.012, 10.091], [6.064, 0.06, 6.272], [7.864, 3.404, 5.852], [1.165, 8.214, 6.258], [2.559, 4.74, 5.104], [1.379, 4.453, 7.608], [6.975, 9.636, 9.425], [1.824, 0.862, 11.73], [1.242, 4.994, 6.056], [0.971, 6.608, 6.087], [2.736, 6.987, 9.287], [8.767, 1.262, 11.667], [8.586, 10.054, 9.4], [5.179, 0.678, 12.944], [7.33, 4.281, 9.737], [9.262, 3.897, 6.516], [3.867, 6.323, 8.345], [4.031, 9.45, 9.435], [5.434, 0.229, 7.772], [4.122, 8.143, 5.957], [1.683, 9.201, 10.244], [6.134, 4.733, 8.646], [9.126, 5.378, 7.158], [7.634, 10.082, 6.115], [3.843, 5.244, 7.151], [3.714, 2.304, 18.522], [5.519, 7.714, 22.079], [5.518, 10.437, 21.885], [0.223, 2.34, 18.4], [9.019, 7.713, 22.077], [7.271, 5.228, 23.84], [0.403, 7.686, 18.404], [7.212, 3.814, 19.924], [9.021, 10.437, 21.886], [0.268, 2.787, 23.89], [9.019, 3.935, 23.467], [8.969, 4.928, 19.632], [7.309, 2.31, 18.511], [3.768, 5.228, 23.84], [9.017, 2.463, 22.077], [3.799, 7.634, 18.703], [3.768, 8.036, 23.892], [7.268, 2.786, 23.896], [9.021, 10.154, 19.761], [8.941, 0.973, 18.222], [8.982, 3.517, 18.139], [9.02, 9.184, 23.469], [0.27, 8.036, 23.892], [0.27, 10.478, 23.843], [7.552, 7.486, 15.334], [1.988, 4.9, 19.787], [9.274, 5.501, 14.706], [8.945, 8.621, 18.242], [7.293, 6.329, 20.206], [0.054, 7.101, 16.509], [0.27, 1.081, 20.17], [0.268, 5.228, 23.84], [2.02, 3.934, 23.467], [7.176, 7.566, 18.638], [3.78, 3.809, 19.969], [3.781, 6.342, 20.271], [7.269, 10.477, 23.843], [5.466, 3.637, 18.006], [5.536, 1.062, 18.33], [9.021, 5.188, 21.883], [2.029, 3.579, 18.198], [2.02, 10.436, 21.886], [5.52, 5.188, 21.884], [5.52, 2.463, 22.08], [7.287, 1.081, 20.222], [5.52, 3.934, 23.467], [7.268, 6.599, 22.367], [5.416, 6.351, 18.284], [0.304, 2.402, 16.412], [0.123, 6.352, 19.969], [2.02, 2.462, 22.078], [7.233, 9.053, 20.048], [3.769, 2.787, 23.893], [3.769, 1.348, 22.368], [5.476, 4.924, 19.736], [7.27, 8.036, 23.894], [2.018, 5.188, 21.884], [2.019, 9.184, 23.468], [0.218, 3.841, 19.919], [3.795, 9.067, 20.074], [0.268, 6.598, 22.366], [5.52, 9.184, 23.469], [0.268, 1.348, 22.367], [2.019, 7.714, 22.076], [3.769, 10.478, 23.844], [2.127, 8.806, 18.134], [5.526, 8.825, 18.13], [2.009, 10.231, 19.762], [2.039, 1.036, 18.215], [7.268, 1.348, 22.369], [3.768, 6.599, 22.366], [5.537, 10.222, 19.82], [5.43, 3.112, 16.262], [1.917, 5.072, 15.984], [5.944, 8.65, 13.189], [2.17, 6.312, 18.304], [4.254, 9.738, 14.879], [8.424, 6.087, 17.803], [2.125, 0.895, 15.276], [8.919, 6.582, 16.091], [6.954, 7.276, 13.658], [6.54, 10.062, 15.963], [0.3, 9.098, 19.918], [9.734, 5.955, 13.06], [8.863, 7.634, 12.805], [3.746, 1.076, 20.215], [1.677, 3.321, 14.074], [3.92, 2.248, 16.448], [8.954, 2.939, 14.805], [3.532, 5.023, 13.135]]}, "structure_after_r2SCAN": {"cell_angstrom": [10.5, 10.5, 29.0], "elements": "O Si Si O O O Si O O O O Si O Si Si O Si Si O O O Si Si O O O O O O O O O Si O O O Si Si O O O Si O O O O Si O Si O Si O O O O Si O O Si Si O O Si Si O O Si O Si O O O Hf O O Hf O O Hf O O O Hf Hf Hf O O Hf O O Hf O O Hf O O O Hf O O O O O O Hf Hf O O O O O O O O O O O Hf Hf O O O O O O Hf Hf O O Hf O O Hf Hf Hf O O O O Hf O Hf Hf Hf Al Ra O O O O Ra Al Al Ra O Al O O O O Ra O", "tags": "110111100111101011111011101101111001010000000011000001100111110010010000122122112221122122111222111111122111211212221221112122122211222221111221111111111111111111", "positions_angstrom": [[1.156, 2.285, 9.482], [2.548, 8.632, 9.052], [0.545, 3.571, 8.705], [10.036, 2.263, 11.791], [10.159, 4.373, 9.804], [7.323, 2.057, 12.101], [5.0, 4.758, 13.063], [4.433, 6.752, 5.118], [5.133, 9.379, 5.614], [9.32, 9.112, 10.41], [4.835, 5.438, 9.341], [8.726, 5.006, 10.289], [8.792, 10.508, 12.512], [8.955, 9.348, 6.755], [4.546, 9.857, 13.307], [5.259, 4.156, 5.174], [1.904, 4.562, 12.736], [9.476, 9.09, 12.028], [5.285, 4.281, 14.572], [5.422, 1.134, 10.35], [8.76, 5.099, 11.881], [8.358, 6.497, 8.008], [1.846, 9.834, 11.708], [5.19, 3.435, 12.025], [1.858, 3.688, 11.362], [4.256, 7.725, 7.555], [8.777, 6.482, 9.562], [0.861, 5.829, 12.784], [6.817, 6.023, 7.932], [5.997, 6.027, 12.843], [0.541, 9.216, 12.496], [6.64, 2.539, 16.202], [5.422, 10.334, 9.322], [9.848, 2.943, 7.731], [9.446, 10.3, 7.969], [3.24, 9.446, 12.392], [4.066, 5.213, 5.552], [1.068, 2.31, 11.122], [5.896, 3.523, 7.584], [5.955, 1.586, 5.659], [10.474, 4.151, 5.441], [6.244, 3.152, 6.038], [1.408, 8.662, 7.792], [2.59, 8.597, 5.551], [10.284, 9.016, 5.829], [8.441, 7.936, 7.328], [5.69, 1.905, 11.798], [8.588, 1.093, 10.016], [6.064, 0.06, 6.272], [7.864, 3.404, 5.852], [1.165, 8.214, 6.258], [2.559, 4.74, 5.104], [1.379, 4.453, 7.608], [6.951, 9.656, 9.427], [1.762, 0.966, 11.719], [1.242, 4.994, 6.056], [0.971, 6.608, 6.087], [2.737, 6.998, 9.284], [8.691, 1.368, 11.588], [8.551, 10.111, 9.378], [5.05, 0.9, 12.893], [7.332, 4.285, 9.722], [9.262, 3.897, 6.516], [3.867, 6.323, 8.345], [4.012, 9.461, 9.41], [5.434, 0.229, 7.772], [4.122, 8.143, 5.957], [1.658, 9.26, 10.228], [6.134, 4.733, 8.646], [9.126, 5.378, 7.158], [7.634, 10.082, 6.115], [3.843, 5.244, 7.151], [3.345, 2.698, 18.293], [5.135, 8.096, 21.856], [5.134, 10.819, 21.662], [-0.138, 2.698, 18.172], [8.635, 8.095, 21.854], [6.887, 5.609, 23.617], [0.057, 8.056, 18.189], [6.857, 4.184, 19.736], [8.637, 10.818, 21.663], [-0.116, 3.168, 23.667], [8.635, 4.316, 23.244], [8.616, 5.285, 19.438], [6.95, 2.679, 18.305], [3.384, 5.61, 23.617], [8.633, 2.845, 21.854], [3.437, 8.013, 18.478], [3.384, 8.418, 23.669], [6.884, 3.168, 23.672], [8.648, 10.515, 19.543], [8.549, 1.31, 18.006], [8.625, 3.872, 17.939], [8.636, 9.565, 23.246], [-0.115, 8.417, 23.669], [-0.114, 10.86, 23.62], [7.294, 7.682, 15.153], [1.613, 5.29, 19.562], [9.191, 5.75, 14.641], [8.56, 9.022, 18.013], [6.929, 6.7, 19.999], [-0.264, 7.598, 16.277], [-0.102, 1.451, 19.945], [-0.116, 5.61, 23.617], [1.636, 4.315, 23.244], [6.829, 7.936, 18.447], [3.431, 4.197, 19.729], [3.405, 6.723, 20.043], [6.885, 10.858, 23.619], [5.178, 4.018, 17.793], [5.148, 1.433, 18.113], [8.637, 5.569, 21.66], [1.634, 3.942, 18.024], [1.636, 10.818, 21.662], [5.136, 5.57, 21.661], [5.136, 2.844, 21.857], [6.9, 1.447, 20.007], [5.136, 4.316, 23.244], [6.884, 6.98, 22.144], [5.08, 6.719, 18.076], [-0.043, 2.67, 16.214], [-0.222, 6.73, 19.782], [1.636, 2.844, 21.854], [6.866, 9.415, 19.852], [3.385, 3.168, 23.67], [3.385, 1.729, 22.145], [5.132, 5.296, 19.515], [6.886, 8.417, 23.671], [1.634, 5.569, 21.661], [1.635, 9.565, 23.245], [-0.152, 4.218, 19.728], [3.417, 9.435, 19.859], [-0.116, 6.98, 22.143], [5.136, 9.566, 23.246], [-0.116, 1.729, 22.144], [1.634, 8.096, 21.853], [3.385, 10.859, 23.62], [1.764, 9.191, 17.926], [5.178, 9.188, 17.952], [1.646, 10.605, 19.538], [1.71, 1.401, 17.996], [6.884, 1.73, 22.146], [3.384, 6.98, 22.143], [5.155, 10.593, 19.588], [5.136, 3.437, 16.063], [1.51, 5.322, 15.759], [5.827, 8.892, 13.05], [1.79, 6.686, 18.073], [4.126, 9.958, 14.831], [8.178, 6.464, 17.644], [1.854, 1.106, 15.175], [8.678, 6.893, 15.921], [6.737, 7.473, 13.499], [6.5, 10.38, 15.874], [-0.071, 9.471, 19.691], [9.647, 6.129, 12.985], [8.787, 7.766, 12.706], [3.374, 1.456, 20.002], [1.517, 3.508, 13.87], [3.544, 2.764, 16.237], [8.594, 3.239, 14.602], [3.421, 5.186, 12.905]]}, "run_times": ["melt and quench of 2 cells with the learned potential PET-MAD, 64 runs (162 atoms): 1,942 to 4,843 s each on 4 vCPUs (AMD EPYC, Intel Xeon).", "r²SCAN relaxation, 128 runs (162 atoms): 213 to 3,487 s each on 16 vCPUs (AMD EPYC, Intel Xeon).", "HSE06 single point, 4 runs (162 atoms): 489 to 642 s each on 16 vCPUs (AMD EPYC)."]}